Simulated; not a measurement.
{"formula": "LuVO4", "space_group": "I4_1/amd", "property": "point defect", "of": {"defect": "interstitial V"}, "method": {"name": "HSE06 supercell at one k-point, with the atoms held where r²SCAN left them after a search in PBEsol, and corrected for its size", "program": "VASP 6.6.1, with our DFT code for the band gap and the permittivities, and pydefect 0.10.1 for the correction", "known_error": "This sort of defect wasn't checked systematically, but donors' levels deeper than 0.1 eV were 0.3 eV from measured ones on average, and anion vacancies' 0.5 eV."}, "notes": ["Charges from +5 to −1 were calculated, in a supercell of 72 atoms whose images lie 9.9 Å apart. There, at one mean-value k-point, away from Γ, VASP relaxed 34 defect structures with PBEsol, and then, with r²SCAN, the best at each charge that the defect held. A relaxation stops, often at its first step in the second functional, once it is predicted to gain under 4 meV more in the first or 8 meV in the second, and that gain is counted. One that runs out of steps may have up to 50 meV left. The size correction (after Kumagai and Oba) uses a static permittivity of 9.4 to 16.0 by axis.", "Only its likeliest places were calculated, so a lower one may have been missed. Only the nearest neighbours are listed, so longer bonds may be left out.", "In such a compound of V, HSE06's gap may be too wide as well as too narrow, and the levels' depths err with it.", "The remaining notes are on the crystal's structure and ground state.", "In our tests on thirteen oxides of pentavalent V, the gap in r²SCAN was from 13% narrower than the measured one to 30% wider, and more often wider."], "caution": "Some of these results are doubtful; see the notes after them.", "structure": {"origin_choice": 2, "cell": {"a": 7.016, "c": 6.215}, "sites": [["Lu", "4a", 0, 0.75, 0.125], ["V", "4b", 0, 0.25, 0.375], ["O", "16h", 0, 0.0631, 0.1996]], "relaxed_in": "r²SCAN", "starting_structure": "a measured one from the Crystallography Open Database"}, "values": {"host_band_gap_eV": 4.48, "stable_charges": null, "transition_levels": [{"charges": "+5/+4", "above_valence_band_eV": null, "below_conduction_band_eV": null}, {"charges": "+4/+3", "above_valence_band_eV": null, "below_conduction_band_eV": null}, {"charges": "+3/+2", "above_valence_band_eV": null, "below_conduction_band_eV": null}, {"charges": "+2/+1", "above_valence_band_eV": null, "below_conduction_band_eV": null}]}, "ground_state": {"method": "r²SCAN", "program": "our DFT code", "energy_above_hull_meV_per_atom": 0, "magnetic_order": "none"}, "notes_on_the_results": {"notes": ["VASP then ran HSE06 on seven of the defect's structures and on the perfect cell, with the atoms held. Those are the states that were stable in r²SCAN or might become so, and the hybrid hasn't tested any other charge. The valence-band top is the perfect cell's highest level, moved by r²SCAN's step from its k-point to the true top, and the gap of 4.5 eV is HSE06's by our DFT code.", "A charge of −1 isn't counted, since its last carriers may belong to the host, and stay near the defect only in so small a cell. But it may be a real state of the defect.", "As the Fermi level rises through the gap, the defect's charge seems to go from +5 to +4, then +3, then +2, then +1, then −1. (+5/+4) isn't settled, and came out 0.31 eV above the valence-band top and 4.17 eV below the conduction-band bottom. (+4/+3) isn't settled, and came out 0.98 eV above the valence-band top and 3.50 eV below the conduction-band bottom. (+3/+2) isn't settled, and came out 2.19 eV above the valence-band top and 2.29 eV below the conduction-band bottom. (+2/+1) isn't settled, and came out 3.03 eV above the valence-band top and 1.45 eV below the conduction-band bottom. (+1/−1) isn't settled, and came out 4.02 eV above the valence-band top and 0.46 eV below the conduction-band bottom. It takes more than one electron at once (negative U), and there the charge 0 lies 0.21 eV higher.", "Counting from the valence-band top, the study from r²SCAN's energies, in the same gap, has (+5/+4) at 0.70 eV; (+4/+3) at 1.15 eV; (+3/+2) at 2.10 eV; (+2/+1) at 3.33 eV; (+1/−1) unsettled at 4.29 eV. Not all of that study's levels are settled.", "At a charge of +3, with two unpaired electrons and 86% of the atoms' spin on one V, it has 6 O at 1.94 to 2.00 Å. At a charge of +2, with three unpaired electrons and 75% of the atoms' spin on one V, it has 6 O at 1.99 to 2.06 Å. At a charge of +4, with one unpaired electron and 87% of the atoms' spin on one V, it has 5 O at 1.65 to 1.99 Å, and one V atom has moved 1.3 Å away from it. At a charge of +1, with two unpaired electrons and 58% of the atoms' spin on one V, it has 6 O at 1.99 to 2.14 Å. At a charge of +5, it has 5 O at 1.63 to 1.98 Å, and one V atom has moved 1.3 Å away from it.", "At a charge of 0, HSE06 leaves a force of 2.6 eV/Å, net of any in the perfect cell, on an atom of a localised state that misses being stable by 0.21 eV, so that state might gain up to some tenths of an eV by relaxing.", "Where V has a partly filled d or f shell, its levels are less sure, since its structures and spins are r²SCAN's, and a hybrid too can misplace such a shell. At a charge of −1 the host's own atoms have taken moments in the hybrid, which the runs without spin lack. That can make it far too stable, so these levels and energies can't be trusted. At a charge of +5 the correction for the cell's size is 4.4 eV. It takes the charge as a point, and hasn't been tested here at so high a charge, so what rests on that state is less sure than usual."]}, "run_times": {"this_property": ["Our DFT code, r²SCAN single point (12 atoms, 4×4×4 k-mesh): 7 s on 4 vCPUs (AMD EPYC).", "Our DFT code, HSE06 single point (12 atoms, 32 k-points): 12 s on 16 vCPUs (AMD EPYC).", "Our DFT code, r²SCAN single point with band energies (12 atoms, 5×5×5 k-mesh, bands at 4 k-points): 6 s on 4 vCPUs (AMD EPYC).", "Our DFT code, r²SCAN DFPT Γ-point phonons, permittivity and Born charges with their ground state (12 atoms, 4×4×4 k-mesh, further k-points of its own for the field's response): 11 s on 16 vCPUs (AMD EPYC).", "pydefect, finite-size charge corrections, 44 runs: 2 to 4 s each on 4 vCPUs, summing to 1.8 min.", "Its runs, timed or not, include those on the perfect crystal, and the semilocal search for the defect's structures."]}}